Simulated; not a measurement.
{"formula": "MnC4N6", "space_group": "Pnnm", "property": "Bader charges", "method": {"name": "r²SCAN, with Bader's analysis of the density", "program": "our DFT code", "known_error": "In our tests on over 100 crystals, our DFT code's and VASP's mean charges of an element differed by 0.01 e in the median, and by about 0.3 e at most, in perchlorates, where our DFT code's match a calculation with all the electrons."}, "notes": ["Sites are numbered by element in the order of the structure's list, and are given only where an element's atoms differ by 0.05 e or more.", "A Bader charge is not an oxidation state: in a salt it's usually smaller, and in an alloy it also counts how the atoms share the space.", "Our own script averages the atoms' charges, and gives any maximum of the density on a bond between two like atoms of a non-metal or metalloid to those atoms.", "The remaining notes are on the crystal's structure and ground state.", "r²SCAN can choose the wrong magnetic order, or give one to a crystal that really has none."], "caution": "The crystal's structure or ground state is in some doubt; see the notes after the results.", "structure": {"cell": {"a": 6.195, "b": 7.284, "c": 7.545}, "sites": [["Mn", "2a", 0, 0, 0], ["C", "8h", 0.2459, 0.3488, 0.1503], ["N", "4g", 0.1812, 0.2807, 0], ["N", "8h", 0.2072, 0.899, 0.2084]], "relaxed_in": "r²SCAN", "starting_structure": "a measured one from the Crystallography Open Database"}, "values": {"mean_charges_e": {"Mn": 1.6, "C": 1.78, "N": -1.45}, "charges_of_unlike_sites_e": {"N1": -1.53, "N2": -1.41}, "mean_basin_volumes_Å3": {"Mn": 10.1, "C": 7.8, "N": 19.6}}, "ground_state": {"method": "r²SCAN", "program": "our DFT code", "energy_above_hull_meV_per_atom": 301, "magnetic_order": "antiferromagnetic"}, "notes_on_the_results": {"notes": ["The basins leave out 7% of the cell, where the density is under 0.001 electrons per bohr³.", "The remaining notes are on the crystal's structure and ground state.", "Without a U, the gap in r²SCAN of a compound with moments on an open d shell can be several times too narrow."]}, "run_times": {"this_property": ["Our DFT code, r²SCAN single point with Bader charges (22 atoms, 120 k-points, spin-polarised): 34 s on 16 vCPUs (AMD EPYC)."]}}